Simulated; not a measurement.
{"formula": "Cd2GeCl6", "space_group": "P-31m", "property": "refractive index and optical absorption", "method": {"name": "r²SCAN+rVV10 by independent particles, moved to HSE06's gap, without excitons, local fields, phonons or spin–orbit coupling", "program": "dft", "known_error": "In our tests on 54 crystals with direct gaps over 1.2 eV, it missed the refractive index measured below the gap by 3% on average, while Abbe numbers were about a quarter too high, and absorption near the edge was often only half the measured."}, "notes": ["Local fields would lower the index and the absorption most for light polarised perpendicular to its layers. In our tests on four layered semiconductors, that index less the one within the layers was 0.2 to 0.6 too high, so a large birefringence may be half the real one, and a small one many times too small or of the wrong sign.", "The onsets share the error of HSE06's gap. In our tests on 31 oxides and halides of Zn, Cd, Ga, In, Ge, Sn or Sb, HSE06's gap was nearly always narrower than the measured one, by 0.55 eV on average.", "The remaining notes are on the crystal's structure and ground state.", "The gap of a halide in r²SCAN+rVV10 is typically 25 to 35% too narrow, by our tests."], "values": {"refractive_index_at_long_wavelengths": 1.98, "electronic_permittivity": 3.92, "refractive_index_at_589_nm": 2.04, "refractive_index_at_589_nm_by_polarisation": {"across c": 2.06, "along c": 1.99}, "birefringence_at_long_wavelengths": 0.068, "birefringence_at_589_nm": 0.075, "abbe_number": 24, "onset_of_direct_absorption_at_1_per_μm_eV": 4.47, "onset_above_band_gap_eV": 0.47, "onset_of_direct_absorption_at_10_per_μm_eV": 4.87, "direct_absorption_at_589_nm_per_μm": 0, "efficiency_of_an_ideal_solar_cell_0.5_μm_thick_by_direct_absorption_percent": 0.0}, "structure": {"cell": {"a": 6.668, "c": 5.838}, "sites": [["Cd", "2c", "1/3", "2/3", 0], ["Ge", "1a", 0, 0, 0], ["Cl", "6k", 0.338, 0, 0.248]], "relaxed_in": "r²SCAN+rVV10", "starting_structure": "a calculated one from the Alexandria database"}, "ground_state": {"method": "r²SCAN+rVV10", "program": "dft", "energy_above_hull_meV_per_atom": 36, "magnetic_order": "none"}, "notes_on_the_results": {"notes": ["Every transition is moved up by 0.67 eV, which makes the least direct gap 4.40 eV, as in HSE06. The band gap in HSE06 is 4.00 eV, and without phonons nothing is absorbed between the two.", "The transition across r²SCAN+rVV10's least direct gap, at A, is weak: its Kane energy 2|p|²/m is 0.88 eV, as a mean over polarisations (0.00 across c and 2.6 along c). The first transition at that point whose mean Kane energy is 1 eV or more lies 0.66 eV higher.", "Some polarisation reaches 1 per μm at 4.41 eV, and at 4.61 eV all of them do, a spread of 0.20 eV. By axis, it is first reached at 4.61 eV across c and 4.41 eV along c.", "Up to 11 eV, the mean ε₂, smoothed by 0.1 eV, has peaks of 5.0 at 5.2 eV, 6.9 at 7.2 eV and 4.9 at 9.5 eV."]}, "run_times": {"this_property": ["HSE06 single point with band energies (9 atoms, 36 k-points, bands at 3 k-points): 21 s on 16 vCPUs (Intel Xeon).", "r²SCAN+rVV10 single point with independent-particle optics (9 atoms, 96 k-points, 90 bands, k·p interpolation between the k-points): 53 s on 4 vCPUs (Intel Xeon).", "r²SCAN+rVV10 single point with independent-particle optics (9 atoms, 96 k-points, 1 k-point for the optics, 22 empty bands): 26 s on 4 vCPUs (Intel Xeon).", "Together these used 11 vCPU-minutes."]}}